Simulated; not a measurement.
{"property": "charge levels of a point defect", "host": "α-Al₂O₃", "formula": "Al2O3", "space_group": "R-3c", "defect": "Ca on a site of Al", "symbol": "Ca_Al", "method": "The defects' values and the gaps are calculated by DFT, and not measured. The main ones are the hybrid HSE06's, with PBE0's and r²SCAN's beside them where those were obtained. The program is the DFT code, a plane-wave PAW code, at 420 eV, with one mean-value k-point in each supercell. In every functional the cell is held at r²SCAN's lattice, and the host's sites and the distances between them are r²SCAN's. At each charge r²SCAN relaxed many starts in the small cell (sites, bonds made or broken, spins and random moves), and the best of those in the main cell. HSE06 then relaxed the best few at the charges that might be stable, with further starts where a carrier might settle on one atom. PBE0, whose gap is wider, relaxed HSE06's lowest states again. Charged cells have Kumagai and Oba's correction (Phys. Rev. B 89, 195205), by our own code, with the static permittivity. Band edges are the perfect crystal's in the same functional, a hybrid's from a coarse mesh plus r²SCAN's change to a fine one, and they aren't shifted to the measured gap. As a check of the size, r²SCAN's lowest structures were relaxed again in the large cell. There is no spin–orbit coupling, dispersion term or vibrational energy. Each run's spin is collinear and fixed. Open shells with no net spin were tried only on dangling bonds in a covalent crystal, or where some moments had turned over by themselves. Holes on separate anions were mostly tried only with parallel spins, so their net spin is undecided.", "known_error": "Against 60 measured levels of pairs, most of them in Si and none a deep one in an oxide, this method's HSE06 missed by 0.09 eV on average and by at most 0.42, so close levels or spins may be in the wrong order, and 14 of the 60 came out metastable or at or beyond a band's edge. Against 18 measured binding energies HSE06 missed by 0.21 eV on average and by at most 0.74, nearly always binding too strongly. Other functionals' values weren't checked against measurements. Levels in wide-gap oxides and nitrides are probably less sure, since they move with the share of exact exchange. The large cell moved about 95% of r²SCAN's levels and bindings by 0.09 eV or less, though it tends to move a layered host's further. Searching 61 defects again, with three times the random moves, found a lower state in HSE06 for 5 of them, by 0.2 to 0.5 eV, and at 7 of 183 stable charges.", "definitions": "Each charge has the lowest sites, shape and spin that were found for it, so a level may join states on unlike sites. Levels are thermodynamic. Stable charges, structures and unlabelled values are HSE06's. A level at or just beyond an edge is of a localised state, and may lie inside the real gap, above all where HSE06's is too narrow. Another functional's values are for the same charges, from its own valence band, and may lie outside its own gap. They're left out where no such state was obtained in it, or its lowest isn't counted. A state isn't counted if a carrier has over 30% of its weight spread on the far half of the atoms, so shallow, hydrogen-like levels are missing, and such a donor or acceptor shows as charged across the gap. Nor is one in which the host breaks down at an extreme charge, by joining its anions with more holes than the parts bring or by further atoms leaving their sites, though most that have a milder charge's shape do count, as do most pairs with v_O at +2. Such states weren't searched in full. A state's energy is its cell's less the perfect cell's, with its electrons exchanged at the valence band's top and no reservoir for its atoms. Its nearest atoms are in Å from its middle. An atom's moment is the spin in its share of the cell, which can be a neighbour's dangling bond's. A small v is a vacancy.", "notes_with_values_in_HSE06_unless_they_name_another_method": ["Some of these results are doubtful; see the notes after them."], "band_gap_eV": {"HSE06": 8.11, "PBE0": 8.86, "r2SCAN": 7.14}, "stable_charges_in_HSE06": [2, 1, 0, -1], "charge_transition_levels": [{"transition": "(+2/+1)", "above_valence_band_eV": {"HSE06": 0.24, "PBE0": 0.63, "r2SCAN": -0.27, "r2SCAN_in_the_large_cell": -0.23}, "below_conduction_band_in_HSE06_eV": 7.86}, {"transition": "(+1/0)", "above_valence_band_eV": {"HSE06": 0.64, "PBE0": 1.02, "r2SCAN": 0.08, "r2SCAN_in_the_large_cell": 0.08}, "below_conduction_band_in_HSE06_eV": 7.47}, {"transition": "(0/-1)", "above_valence_band_eV": {"HSE06": 0.99, "PBE0": 1.37, "r2SCAN": 0.43, "r2SCAN_in_the_large_cell": 0.43}, "below_conduction_band_in_HSE06_eV": 7.12}], "states": [{"method": "HSE06", "charge": 2, "stable_for_fermi_levels_eV": [0.0, 0.24], "net_spin_μB": 3, "structure": "One Ca lies 0.30 Å from a 6-fold site of Al, with 6 O at 2.16 to 2.27 Å. Its largest moments, in μB, are 0.47 on O, 0.47 on O, 0.47 on O, 0.44 on O, 0.44 on O and 0.44 on O.", "energy_eV": {"HSE06": -1275.127}, "of_which_Kumagai_Oba_correction_eV": 0.765, "nearest_atoms": ["Ca 0.00 0.00 0.00", "O 2.07 0.18 -0.59", "O -1.19 1.70 -0.59", "O -0.88 -1.89 -0.59", "O 0.74 -1.33 1.68", "O -1.52 0.02 1.68", "O 0.78 1.31 1.68", "O -3.10 2.67 -0.46", "O 3.86 1.35 -0.46", "O -0.76 -4.02 -0.46"], "next_state_found": {"method": "HSE06", "higher_by_eV": {"HSE06": 0.0}, "net_spin_μB": 1, "structure": "One Ca lies 0.30 Å from a 6-fold site of Al, with 6 O at 2.16 to 2.27 Å. Its largest moments, in μB, are 0.46 on O, -0.46 on O, 0.46 on O, 0.45 on O, 0.45 on O and -0.45 on O. With opposed moments it may be a broken-symmetry stand-in, in which case the true spin state and the gaps to other spins may differ."}}, {"method": "HSE06", "charge": 1, "stable_for_fermi_levels_eV": [0.24, 0.64], "net_spin_μB": 2, "structure": "One Ca lies 0.30 Å from a 6-fold site of Al, with 6 O at 2.08 to 2.29 Å. Its largest moments, in μB, are 0.48 on O, 0.47 on O, 0.45 on O and 0.43 on O.", "energy_eV": {"HSE06": -1274.882}, "of_which_Kumagai_Oba_correction_eV": 0.213, "nearest_atoms": ["Ca 0.00 0.00 0.00", "O -1.12 -1.65 0.59", "O 2.06 -0.24 0.60", "O -0.94 1.85 0.59", "O 0.70 1.30 -1.71", "O 0.75 -1.35 -1.69", "O -1.56 -0.06 -1.68", "O -0.81 3.97 0.46", "O 3.84 -1.41 0.46"]}, {"method": "HSE06", "charge": 0, "stable_for_fermi_levels_eV": [0.64, 0.99], "net_spin_μB": 1, "structure": "One Ca lies on a 6-fold site of Al, with 6 O at 2.07 to 2.31 Å. Its largest moments, in μB, are 0.46 on O and 0.46 on O.", "energy_eV": {"HSE06": -1274.243}, "of_which_Kumagai_Oba_correction_eV": 0, "nearest_atoms": ["Ca 0.00 0.00 0.00", "O 1.98 -0.20 0.60", "O -1.05 -1.69 0.60", "O -0.87 1.87 0.61", "O -1.51 -0.09 -1.69", "O 0.76 1.30 -1.70", "O 0.82 -1.36 -1.68", "O -0.74 3.98 0.48"], "next_state_found": {"method": "HSE06", "higher_by_eV": {"HSE06": 0.15}, "net_spin_μB": 1, "structure": "One Ca lies on a 6-fold site of Al, with 6 O at 2.05 to 2.42 Å. Its largest moments, in μB, are 0.72 on O."}}, {"method": "HSE06", "charge": -1, "stable_for_fermi_levels_eV": [0.99, 8.11], "net_spin_μB": 0, "structure": "One Ca lies on a 6-fold site of Al, with 6 O at 2.07 to 2.28 Å.", "energy_eV": {"HSE06": -1273.254}, "of_which_Kumagai_Oba_correction_eV": 0.102, "nearest_atoms": ["Ca 0.00 0.00 0.00", "O -0.87 1.77 0.63", "O 1.97 -0.13 0.63", "O -1.10 -1.64 0.63", "O 0.81 -1.31 -1.68", "O 0.73 1.36 -1.68", "O -1.54 -0.05 -1.68"]}], "search": {"charges_tried": [-3, -2, -1, 0, 1, 2, 3], "r2SCAN_relaxations_in_the_small_cell": 433, "r2SCAN_relaxations_in_the_main_cell": 25, "HSE06_relaxations": 18}, "host_crystal": {"lattice": "relaxed in r²SCAN", "primitive_cell_Å": ["-4.7587 0.0000 0.0000", "2.3794 -4.1212 0.0000", "-2.3794 1.3737 4.3315"], "atoms_Å": ["Al -4.7587 0.0000 1.9243", "Al 0.0000 -2.7474 2.4072", "Al -2.3794 -1.3737 0.2415", "Al -2.3794 -1.3737 4.0901", "O -3.3008 0.0000 3.2487", "O -1.4579 -2.7474 1.0829", "O -3.1083 -2.8586 3.2487", "O -1.6504 0.1112 1.0829", "O -0.7289 -1.2626 3.2487", "O -4.0298 -1.4849 1.0829"], "static_permittivity_in_r2SCAN_xx_yy_zz": [9.3, 9.3, 11.3], "supercells": {"small": {"atoms": 80, "nearest_image_Å": 9.5}, "main": {"atoms": 190, "nearest_image_Å": 12.7, "matrix": [[-2, -3, -1], [0, 2, -1], [3, 0, -1]], "k_point": [0.23, -0.23, -0.25]}, "large": {"atoms": 380, "nearest_image_Å": 16.1}}}, "notes_on_the_results": {"notes_with_values_in_HSE06_unless_they_name_another_method": ["Ca_Al(+2) has another spin within 0.1 eV, so its spin is undecided."]}, "run_times": ["search of many r²SCAN relaxations, four at a time, in the small cell, 7 runs (80 atoms): 367 to 1,895 s each on 16 vCPUs (AMD EPYC).", "r²SCAN relaxation, in the main cell, 26 runs: 32 to 318 s each on 8 vCPUs (AMD EPYC).", "HSE06 band edges, in the primitive cell (10 atoms): 9 s on 32 vCPUs (AMD EPYC).", "r²SCAN band edges, in the primitive cell, 2 runs (10 atoms): 8 to 29 s each on 32 vCPUs (AMD EPYC).", "HSE06 relaxation, in the main cell, 19 runs: 5 to 20 s each on one H100.", "r²SCAN relaxation, in the large cell: 32 s on 32 vCPUs (AMD EPYC).", "r²SCAN relaxation, in the large cell, 4 runs: 5 to 13 s each on one H100.", "PBE0 relaxation, in the main cell, 5 runs: 5 to 8 s each on one H100.", "PBE0 band edges, in the primitive cell (10 atoms): 10 s on 32 vCPUs (AMD EPYC)."]}